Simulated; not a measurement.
{"formula": "CuSnSbS4", "space_group": "Imma", "property": "Bader charges", "method": {"name": "r²SCAN, with Bader's analysis of the density", "program": "our DFT code", "known_error": "In our tests on over 100 crystals, our DFT code's and VASP's mean charges of an element differed by 0.01 e in the median, and by about 0.3 e at most, in perchlorates, where our DFT code's match a calculation with all the electrons."}, "notes": ["A Bader charge is not an oxidation state: in a salt it's usually smaller, and in an alloy it also counts how the atoms share the space.", "Our own script averages the atoms' charges, and gives any maximum of the density on a bond between two like atoms of a non-metal or metalloid to those atoms.", "Electrons between the atoms, as in an electride, count as an atom's unless the density has a maximum there.", "The values leave out spin–orbit coupling.", "The remaining notes are on the crystal's structure and ground state.", "r²SCAN puts Cu's and Ag's filled d levels too high, so such a compound's gap is typically 0.6 to 1.1 eV too narrow, and can close."], "structure": {"cell": {"a": 7.512, "b": 7.683, "c": 10.589}, "sites": [["Cu", "4e", 0, 0.25, 0.6316], ["Sn", "4a", 0, 0, 0], ["Sb", "4c", 0.25, 0.25, 0.25], ["S", "8h", 0, 0.0059, 0.7557], ["S", "8i", 0.2415, 0.25, 0.9916]], "relaxed_in": "r²SCAN", "starting_structure": "a calculated one from the Alexandria database"}, "values": {"mean_charges_e": {"Cu": 0.62, "Sn": 1.58, "Sb": 1.29, "S": -0.87}, "mean_basin_volumes_Å3": {"Cu": 14.6, "Sn": 15.7, "Sb": 19.2, "S": 25.8}}, "ground_state": {"method": "r²SCAN", "program": "our DFT code", "energy_above_hull_meV_per_atom": 64, "magnetic_order": "none"}, "run_times": {"this_property": ["Our DFT code, r²SCAN single point with Bader charges (14 atoms, 300 k-points): 14 s on 16 vCPUs (AMD EPYC)."]}}